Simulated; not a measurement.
{"formula": "Rb2BaNpSe4", "space_group": "P2/m", "property": "Bader charges", "method": {"name": "r²SCAN+rVV10, with Bader's analysis of the density", "program": "our DFT code", "known_error": "In our tests on over 100 crystals, our DFT code's and VASP's mean charges of an element differed by 0.01 e in the median, and by about 0.3 e at most, in perchlorates, where our DFT code's match a calculation with all the electrons."}, "notes": ["A Bader charge is not an oxidation state: in a salt it's usually smaller, and in an alloy it also counts how the atoms share the space.", "Our own script averages the atoms' charges, and gives any maximum of the density on a bond between two like atoms of a non-metal or metalloid to those atoms.", "The values leave out spin–orbit coupling.", "The remaining notes are on the crystal's structure and ground state.", "A partly filled 5f shell has several states in r²SCAN, and a calculation can end in one that is up to 0.1 eV per atom above the lowest, with another gap and another ranking of the magnetic orders.", "The ground state's moments on neptunium are the spins alone, without the orbital moments that spin–orbit coupling brings. The real moments on neptunium, and their order, may be quite different, or they may vanish.", "r²SCAN puts the filled 5f levels of neptunium too high and the empty ones too low, so the real gap may be much wider than r²SCAN's.", "r²SCAN+rVV10 can choose the wrong magnetic order, or give one to a crystal that really has none."], "caution": "The crystal's structure or ground state is in some doubt; see the notes after the results.", "values": {"mean_charges_e": {"Rb": 0.79, "Ba": 1.41, "Np": 1.94, "Se": -1.23}, "mean_basin_volumes_Å3": {"Rb": 30.0, "Ba": 27.7, "Np": 21.4, "Se": 41.2}}, "structure": {"cell": {"a": 7.934, "b": 4.421, "c": 8.207, "beta": 107.77}, "sites": [["Rb", "1a", 0, 0, 0], ["Rb", "1e", 0.5, 0.5, 0], ["Ba", "1f", 0, 0.5, 0.5], ["Np", "1g", 0.5, 0, 0.5], ["Se", "2m", 0.2748, 0, 0.7054], ["Se", "2n", 0.2934, 0.5, 0.3023]], "relaxed_in": "r²SCAN+rVV10", "starting_structure": "a calculated one from the Alexandria database"}, "ground_state": {"method": "r²SCAN+rVV10", "program": "our DFT code", "energy_above_hull_meV_per_atom": 34, "magnetic_order": "ferromagnetic", "kind_of_order_is_decided_in_this_method": false}, "notes_on_the_results": {"notes": ["The remaining notes are on the crystal's structure and ground state.", "The magnetic order is undecided, since the states that were compared may fill their orbitals differently."]}, "run_times": {"this_property": ["Our DFT code, r²SCAN+rVV10 single point with Bader charges (8 atoms, 140 k-points, spin-polarised): 98 s on 16 vCPUs (Intel Xeon)."]}}